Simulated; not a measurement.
{"material": "amorphous MgO on Si", "family": "amorphous insulators on silicon, germanium and other cubic channels", "design": {"channel": "Si", "host": "Mg", "guest": null, "share": 0.3, "nitrogen": 0}, "what": "one periodic stack of amorphous MgO and Si(001), with two interfaces", "formula": "Mg73O89Si88", "method": "A stack is periodic, with two abrupt interfaces on Si(001), and has no native oxide, interlayer, hydrogen or fixed charge. The insulator has just enough extra anions to take the electrons of the faces' cut bonds. The insulator was melted and quenched between the faces by the learned potential PET-MAD, with every mass set to 25 u, under restraints that keep the channel whole, its back bonds free of anions, the anions apart and the film unpolarised. Then r²SCAN relaxed it for up to about eight steps at one k-point, with the channel's inner planes held, and lined up the two sides by the potentials at their atoms. The insulator's edges are medians over 6 cells of the glass alone, which PET-MAD quenched and r²SCAN relaxed. They are from PBE0 with 1/ε∞ of exact exchange, in one snapshot of PET-MAD's zero-point and 300 K vibrations. The channel's edges are HSE06's at r²SCAN's lattice, with the valence edge raised as spin–orbit coupling raises r²SCAN's. The code is our DFT code, but for the channel's lattice and spin–orbit shift and the glass's ε∞, which are VASP's.", "check_against_measurements": {"summary": "This method failed its check, against internal photoemission from one group on 12 channels and photoemission from seven groups on silicon. Between channels, a change in the insulator's conduction edge over the channel's valence edge was 0.68 eV off (root mean square), where 0.5 was allowed and predicting no change gives 0.70. A change of insulator was 0.69 eV off for electrons, against 0.64, and 0.87 for holes, against 0.92. Without silica, both were about twice as far off as predicting no change. Against internal photoemission, the conduction edges of insulators other than silica lay 0.5 eV too low on silicon, on average, and 0.5 eV too high on germanium. Barriers for holes were 0.7 eV too high on average, and Al₂O₃'s and HfO₂'s on silicon 0.9 to 2.3 eV too high. Nine of the alloy channels weren't compared, SiGe among them. The channel's gap, which the barrier for electrons subtracts, is unchecked, as are the density, the permittivity and the bonds.", "properties": {}}, "caveats": ["The potential feels no long-range field, and it sets where the ions near the interface end up, and so the interface's dipole. Melting eight pairs again in r²SCAN moved their mean barriers by up to 0.7 eV, and the standard errors leave that out.", "A stack has a gap if r²SCAN gives it over 0.3 eV at its one k-point. The others are averaged in, and the mean is unsound if they are the majority.", "By our own rule, a cell is partly crystallised if its cations' strongest Bragg peak is over half a perfect crystal's. Glassy ones have 0.15 to 0.4 of it, and some lie between.", "The hybrid's gaps of these glasses can miss those of real films by about 2 eV either way. Silica's is 9.9 eV against a measured 8.9 (Afanas'ev and Stesmans, 2000)."], "against_photoemission": "In this design's mean, the insulator's conduction edge over the channel's valence edge is 0.89 eV below one group's measured value, and the barrier for holes is 0.45 eV above what follows from that group's gap of the insulator.", "this_stack": {"electron_barrier_ev": 1.206, "hole_barrier_ev": 3.337, "r2scan_gap_at_one_k_point_ev": 1.063}, "mean_of_all_stacks": {"electron_barrier_ev": 1.363, "hole_barrier_ev": 3.18, "percent_with_a_gap": 100.0}, "partly_crystallised": false, "strongest_bragg_peak_of_the_cations": 0.319, "mean_atom_of_the_channel_faces": {"bonds_to_insulator_anions": 2.062, "bonds_to_insulator_cations": 0.125, "bonds_along_the_face": 0.0, "share_with_under_four_bonds": 0.0}, "largest_force_left_ev_angstrom": 0.032, "quench_ps": 15.0, "structure_from_learned_potential": {"lattice_angstrom": [[10.88, 0.0, 0.0], [0.0, 10.88, 0.0], [0.0, 0.0, 31.831]], "sites_fractional": [["Si", 0.9769, 0.9891, 0.4288], ["Si", 0.281, 0.2744, 0.4306], ["Si", 0.0148, 0.5131, 0.4228], ["Si", 0.2788, 0.778, 0.4327], ["Si", 0.5049, 0.0101, 0.4314], ["Si", 0.727, 0.2281, 0.4198], ["Si", 0.4961, 0.4729, 0.4275], ["Si", 0.7851, 0.7694, 0.4312], ["Si", 0.1345, 0.3739, 0.3853], ["Si", 0.3781, 0.1267, 0.3866], ["Si", 0.128, 0.8776, 0.3894], ["Si", 0.3805, 0.6262, 0.39], ["Si", 0.6232, 0.3732, 0.3798], ["Si", 0.8764, 0.1215, 0.3816], ["Si", 0.6298, 0.8749, 0.3903], ["Si", 0.8777, 0.6293, 0.3829], ["Si", 0.005, 0.2511, 0.3422], ["Si", 0.2489, 0.0025, 0.3441], ["Si", 0.0058, 0.7545, 0.3425], ["Si", 0.2554, 0.5045, 0.3434], ["Si", 0.4966, 0.2467, 0.3403], ["Si", 0.7461, 0.9959, 0.342], ["Si", 0.5045, 0.7504, 0.3451], ["Si", 0.7511, 0.5038, 0.3411], ["Si", 0.125, 0.125, 0.2991], ["Si", 0.375, 0.375, 0.2991], ["Si", 0.125, 0.625, 0.2991], ["Si", 0.375, 0.875, 0.2991], ["Si", 0.625, 0.125, 0.2991], ["Si", 0.875, 0.375, 0.2991], ["Si", 0.625, 0.625, 0.2991], ["Si", 0.875, 0.875, 0.2991], ["Si", 0.0, 0.0, 0.2563], ["Si", 0.25, 0.25, 0.2563], ["Si", 0.0, 0.5, 0.2563], ["Si", 0.25, 0.75, 0.2563], ["Si", 0.5, 0.0, 0.2563], ["Si", 0.75, 0.25, 0.2563], ["Si", 0.5, 0.5, 0.2563], ["Si", 0.75, 0.75, 0.2563], ["Si", 0.125, 0.375, 0.2136], ["Si", 0.375, 0.125, 0.2136], ["Si", 0.125, 0.875, 0.2136], ["Si", 0.375, 0.625, 0.2136], ["Si", 0.625, 0.375, 0.2136], ["Si", 0.875, 0.125, 0.2136], ["Si", 0.625, 0.875, 0.2136], ["Si", 0.875, 0.625, 0.2136], ["Si", 0.0, 0.25, 0.1709], ["Si", 0.25, 0.0, 0.1709], ["Si", 0.0, 0.75, 0.1709], ["Si", 0.25, 0.5, 0.1709], ["Si", 0.5, 0.25, 0.1709], ["Si", 0.75, 0.0, 0.1709], ["Si", 0.5, 0.75, 0.1709], ["Si", 0.75, 0.5, 0.1709], ["Si", 0.125, 0.125, 0.1282], ["Si", 0.375, 0.375, 0.1282], ["Si", 0.125, 0.625, 0.1282], ["Si", 0.375, 0.875, 0.1282], ["Si", 0.625, 0.125, 0.1282], ["Si", 0.875, 0.375, 0.1282], ["Si", 0.625, 0.625, 0.1282], ["Si", 0.875, 0.875, 0.1282], ["Si", 0.9993, 0.0054, 0.0846], ["Si", 0.2504, 0.2486, 0.0848], ["Si", 0.0006, 0.5017, 0.0852], ["Si", 0.2458, 0.7513, 0.0854], ["Si", 0.4974, 0.0049, 0.086], ["Si", 0.7487, 0.2512, 0.0843], ["Si", 0.5005, 0.501, 0.0841], ["Si", 0.7502, 0.7457, 0.0874], ["Si", 0.1236, 0.3737, 0.0426], ["Si", 0.3764, 0.128, 0.0404], ["Si", 0.1262, 0.8811, 0.0425], ["Si", 0.3686, 0.6258, 0.0424], ["Si", 0.6261, 0.3757, 0.0401], ["Si", 0.8765, 0.1314, 0.0403], ["Si", 0.6181, 0.8667, 0.0482], ["Si", 0.8735, 0.6264, 0.0429], ["Si", 0.983, 0.2796, 0.9964], ["Si", 0.2683, 0.9854, 0.9988], ["Si", 0.9764, 0.7769, 0.0035], ["Si", 0.2661, 0.4796, 0.001], ["Si", 0.4835, 0.2701, 0.9963], ["Si", 0.7565, 0.9774, 0.0086], ["Si", 0.4733, 0.7719, 0.0024], ["Si", 0.768, 0.4877, 0.9988], ["O", 0.9462, 0.4364, 0.4607], ["Mg", 0.9309, 0.7782, 0.7976], ["Mg", 0.2197, 0.1095, 0.903], ["Mg", 0.8869, 0.522, 0.6513], ["O", 0.5765, 0.0349, 0.8888], ["Mg", 0.9943, 0.5252, 0.746], ["O", 0.848, 0.1622, 0.8209], ["O", 0.3981, 0.1635, 0.7285], ["O", 0.7318, 0.5719, 0.6234], ["O", 0.5693, 0.0629, 0.7899], ["O", 0.7103, 0.8634, 0.6742], ["O", 0.5043, 0.7206, 0.6351], ["O", 0.5853, 0.5075, 0.4668], ["O", 0.1303, 0.1571, 0.7776], ["Mg", 0.3259, 0.8074, 0.6476], ["O", 0.9414, 0.6363, 0.6977], ["Mg", 0.235, 0.2556, 0.8371], ["Mg", 0.1532, 0.5642, 0.5941], ["O", 0.7162, 0.7929, 0.9057], ["O", 0.3302, 0.0912, 0.8521], ["Mg", 0.1818, 0.3543, 0.5221], ["Mg", 0.6996, 0.4395, 0.5831], ["O", 0.4683, 0.5726, 0.5399], ["O", 0.7681, 0.2768, 0.4677], ["Mg", 0.1548, 0.8691, 0.5682], ["O", 0.5332, 0.3975, 0.6049], ["Mg", 0.6587, 0.1446, 0.4988], ["Mg", 0.2172, 0.4866, 0.7931], ["Mg", 0.5143, 0.2643, 0.691], ["O", 0.2842, 0.0185, 0.5372], ["Mg", 0.0855, 0.665, 0.498], ["O", 0.7948, 0.2573, 0.9092], ["O", 0.8848, 0.8786, 0.4481], ["Mg", 0.7564, 0.507, 0.7965], ["O", 0.5263, 0.7377, 0.9566], ["O", 0.0409, 0.2495, 0.9503], ["Mg", 0.1734, 0.7414, 0.8252], ["Mg", 0.6558, 0.7534, 0.7995], ["Mg", 0.6404, 0.9242, 0.5529], ["O", 0.3986, 0.1812, 0.6352], ["Mg", 0.0372, 0.0811, 0.729], ["O", 0.3185, 0.6252, 0.811], ["O", 0.7708, 0.0387, 0.5327], ["Mg", 0.3864, 0.6834, 0.869], ["Mg", 0.7496, 0.0564, 0.7812], ["O", 0.2177, 0.0368, 0.956], ["Mg", 0.8939, 0.8982, 0.5373], ["O", 0.748, 0.6924, 0.4728], ["O", 0.5819, 0.5578, 0.7939], ["O", 0.0119, 0.505, 0.9042], ["O", 0.3794, 0.885, 0.9902], ["O", 0.9038, 0.3573, 0.6791], ["O", 0.8782, 0.3869, 0.9865], ["O", 0.2557, 0.756, 0.485], ["Mg", 0.3135, 0.0824, 0.6783], ["O", 0.5174, 0.8085, 0.5297], ["O", 0.4383, 0.4425, 0.6892], ["Mg", 0.3884, 0.1697, 0.5148], ["O", 0.1607, 0.4311, 0.7307], ["O", 0.2356, 0.2268, 0.4777], ["O", 0.8509, 0.1097, 0.7304], ["Mg", 0.2534, 0.2641, 0.7458], ["O", 0.4357, 0.9334, 0.6844], ["Mg", 0.9841, 0.5051, 0.843], ["O", 0.2269, 0.509, 0.9522], ["Mg", 0.4555, 0.7148, 0.5777], ["Mg", 0.121, 0.0974, 0.5186], ["O", 0.5607, 0.2943, 0.8431], ["Mg", 0.6232, 0.6369, 0.9163], ["Mg", 0.8752, 0.8409, 0.928], ["Mg", 0.0706, 0.0329, 0.6404], ["O", 0.6468, 0.1738, 0.6585], ["O", 0.7272, 0.5311, 0.952], ["Mg", 0.8048, 0.2936, 0.731], ["Mg", 0.7778, 0.6987, 0.7161], ["O", 0.3822, 0.3845, 0.9883], ["Mg", 0.8902, 0.1297, 0.5711], ["O", 0.5515, 0.2376, 0.5356], ["Mg", 0.2718, 0.5207, 0.688], ["O", 0.015, 0.0796, 0.4677], ["Mg", 0.1312, 0.3741, 0.9127], ["Mg", 0.3922, 0.4228, 0.9252], ["O", 0.7959, 0.9003, 0.8121], ["O", 0.2715, 0.7208, 0.5813], ["O", 0.6305, 0.6138, 0.701], ["Mg", 0.844, 0.4352, 0.9145], ["Mg", 0.5098, 0.2345, 0.7831], ["Mg", 0.3588, 0.0452, 0.594], ["O", 0.2923, 0.2936, 0.8977], ["Mg", 0.347, 0.3431, 0.6166], ["Mg", 0.0709, 0.7599, 0.691], ["O", 0.5154, 0.7957, 0.8429], ["Mg", 0.5824, 0.8958, 0.9316], ["O", 0.1093, 0.3828, 0.831], ["Mg", 0.5472, 0.7788, 0.6951], ["O", 0.1634, 0.5278, 0.531], ["Mg", 0.8125, 0.235, 0.6452], ["Mg", 0.4743, 0.3967, 0.5435], ["O", 0.6764, 0.0159, 0.968], ["Mg", 0.5706, 0.2031, 0.5988], ["O", 0.7653, 0.8007, 0.5723], ["O", 0.0104, 0.7591, 0.5414], ["Mg", 0.7414, 0.2855, 0.8503], ["Mg", 0.4598, 0.9811, 0.7472], ["Mg", 0.4809, 0.4584, 0.8317], ["Mg", 0.9426, 0.1552, 0.9072], ["Mg", 0.9297, 0.3993, 0.5591], ["Mg", 0.4206, 0.7511, 0.7872], ["Mg", 0.6945, 0.7482, 0.625], ["O", 0.8045, 0.292, 0.5876], ["Mg", 0.9542, 0.0149, 0.8398], ["O", 0.3483, 0.3466, 0.7956], ["O", 0.7923, 0.5071, 0.5358], ["O", 0.231, 0.9546, 0.6267], ["Mg", 0.3855, 0.901, 0.5023], ["Mg", 0.4617, 0.1911, 0.8813], ["Mg", 0.2047, 0.0123, 0.8097], ["O", 0.0666, 0.8914, 0.8141], ["Mg", 0.5537, 0.4919, 0.737], ["O", 0.336, 0.9103, 0.7888], ["Mg", 0.5951, 0.6588, 0.5041], ["O", 0.2039, 0.4359, 0.6376], ["Mg", 0.7692, 0.4776, 0.4761], ["O", 0.009, 0.7408, 0.9554], ["O", 0.8637, 0.8787, 0.9911], ["O", 0.0231, 0.2636, 0.5315], ["Mg", 0.3075, 0.6269, 0.5246], ["O", 0.8046, 0.6717, 0.7753], ["O", 0.05, 0.6242, 0.799], ["O", 0.0145, 0.9277, 0.6933], ["O", 0.2197, 0.7251, 0.8837], ["O", 0.3206, 0.3069, 0.5553], ["O", 0.4924, 0.0401, 0.4836], ["O", 0.8779, 0.9906, 0.8958], ["O", 0.8916, 0.3975, 0.7723], ["O", 0.3882, 0.3766, 0.4459], ["O", 0.2315, 0.695, 0.6822], ["Mg", 0.8712, 0.6519, 0.5651], ["O", 0.0798, 0.1392, 0.866], ["Mg", 0.7229, 0.935, 0.8664], ["O", 0.8076, 0.4594, 0.8531], ["O", 0.5186, 0.2438, 0.9468], ["O", 0.1441, 0.1636, 0.6851], ["Mg", 0.1215, 0.6394, 0.923], ["Mg", 0.5803, 0.0044, 0.6533], ["O", 0.6317, 0.1204, 0.4341], ["Mg", 0.6682, 0.1506, 0.9293], ["O", 0.1006, 0.6202, 0.4412], ["O", 0.0294, 0.0058, 0.5627], ["Mg", 0.5581, 0.5362, 0.6498], ["Mg", 0.9923, 0.2637, 0.8039], ["O", 0.4793, 0.5403, 0.8903], ["Mg", 0.4661, 0.9721, 0.8339], ["Mg", 0.8433, 0.9892, 0.6814], ["Mg", 0.089, 0.3365, 0.6752], ["O", 0.5524, 0.8152, 0.7535], ["O", 0.3856, 0.8873, 0.4392], ["O", 0.9776, 0.5348, 0.5986], ["O", 0.539, 0.0109, 0.5939], ["O", 0.9014, 0.0869, 0.6332], ["Mg", 0.9487, 0.2545, 0.4742], ["O", 0.6249, 0.3228, 0.7414]]}, "structure_after_r2scan": {"lattice_angstrom": [[10.88, 0.0, 0.0], [0.0, 10.88, 0.0], [0.0, 0.0, 31.831]], "sites_fractional": [["Si", 0.9751, 0.9874, 0.4275], ["Si", 0.2786, 0.274, 0.429], ["Si", 0.0128, 0.5123, 0.4218], ["Si", 0.2782, 0.7778, 0.4311], ["Si", 0.5029, 0.0096, 0.4301], ["Si", 0.7249, 0.2262, 0.4193], ["Si", 0.4941, 0.4716, 0.4259], ["Si", 0.7832, 0.7673, 0.4295], ["Si", 0.133, 0.3738, 0.3847], ["Si", 0.3762, 0.1263, 0.3859], ["Si", 0.127, 0.8765, 0.389], ["Si", 0.3794, 0.6258, 0.3893], ["Si", 0.6226, 0.372, 0.379], ["Si", 0.8756, 0.1215, 0.381], ["Si", 0.6285, 0.874, 0.3899], ["Si", 0.8758, 0.6278, 0.382], ["Si", 0.0042, 0.2509, 0.3418], ["Si", 0.2481, 0.0013, 0.3434], ["Si", 0.0051, 0.7537, 0.3421], ["Si", 0.255, 0.504, 0.3429], ["Si", 0.4956, 0.2456, 0.3398], ["Si", 0.7451, 0.995, 0.3417], ["Si", 0.5039, 0.7502, 0.3444], ["Si", 0.7504, 0.5027, 0.3405], ["Si", 0.125, 0.125, 0.2991], ["Si", 0.375, 0.375, 0.2991], ["Si", 0.125, 0.625, 0.2991], ["Si", 0.375, 0.875, 0.2991], ["Si", 0.625, 0.125, 0.2991], ["Si", 0.875, 0.375, 0.2991], ["Si", 0.625, 0.625, 0.2991], ["Si", 0.875, 0.875, 0.2991], ["Si", 0.0, 0.0, 0.2563], ["Si", 0.25, 0.25, 0.2563], ["Si", 0.0, 0.5, 0.2563], ["Si", 0.25, 0.75, 0.2563], ["Si", 0.5, 0.0, 0.2563], ["Si", 0.75, 0.25, 0.2563], ["Si", 0.5, 0.5, 0.2563], ["Si", 0.75, 0.75, 0.2563], ["Si", 0.125, 0.375, 0.2136], ["Si", 0.375, 0.125, 0.2136], ["Si", 0.125, 0.875, 0.2136], ["Si", 0.375, 0.625, 0.2136], ["Si", 0.625, 0.375, 0.2136], ["Si", 0.875, 0.125, 0.2136], ["Si", 0.625, 0.875, 0.2136], ["Si", 0.875, 0.625, 0.2136], ["Si", 0.0, 0.25, 0.1709], ["Si", 0.25, 0.0, 0.1709], ["Si", 0.0, 0.75, 0.1709], ["Si", 0.25, 0.5, 0.1709], ["Si", 0.5, 0.25, 0.1709], ["Si", 0.75, 0.0, 0.1709], ["Si", 0.5, 0.75, 0.1709], ["Si", 0.75, 0.5, 0.1709], ["Si", 0.125, 0.125, 0.1282], ["Si", 0.375, 0.375, 0.1282], ["Si", 0.125, 0.625, 0.1282], ["Si", 0.375, 0.875, 0.1282], ["Si", 0.625, 0.125, 0.1282], ["Si", 0.875, 0.375, 0.1282], ["Si", 0.625, 0.625, 0.1282], ["Si", 0.875, 0.875, 0.1282], ["Si", 0.0001, 0.0038, 0.0842], ["Si", 0.2506, 0.2482, 0.0847], ["Si", 0.0002, 0.5012, 0.0849], ["Si", 0.245, 0.7517, 0.0855], ["Si", 0.4977, 0.004, 0.086], ["Si", 0.7491, 0.2509, 0.0844], ["Si", 0.5005, 0.5001, 0.0841], ["Si", 0.7507, 0.7451, 0.0872], ["Si", 0.122, 0.3715, 0.0422], ["Si", 0.3763, 0.1267, 0.0403], ["Si", 0.1263, 0.8793, 0.0412], ["Si", 0.3672, 0.6249, 0.0429], ["Si", 0.626, 0.3746, 0.0398], ["Si", 0.8741, 0.1289, 0.0401], ["Si", 0.6174, 0.865, 0.0482], ["Si", 0.8727, 0.6251, 0.0421], ["Si", 0.9802, 0.2757, 0.9965], ["Si", 0.2709, 0.9837, 0.9982], ["Si", 0.9741, 0.7758, 0.0023], ["Si", 0.2652, 0.4785, 0.0013], ["Si", 0.4822, 0.2697, 0.9963], ["Si", 0.7534, 0.9757, 0.0081], ["Si", 0.4725, 0.7692, 0.0028], ["Si", 0.7678, 0.4848, 0.9981], ["O", 0.9441, 0.435, 0.4596], ["Mg", 0.9191, 0.7722, 0.7973], ["Mg", 0.2116, 0.1061, 0.9023], ["Mg", 0.8802, 0.5167, 0.6501], ["O", 0.5674, 0.03, 0.8885], ["Mg", 0.9863, 0.519, 0.7452], ["O", 0.8392, 0.1578, 0.8191], ["O", 0.3889, 0.1578, 0.7265], ["O", 0.7259, 0.5684, 0.622], ["O", 0.5598, 0.0576, 0.7882], ["O", 0.7016, 0.8593, 0.673], ["O", 0.4982, 0.7163, 0.6332], ["O", 0.5836, 0.5064, 0.4649], ["O", 0.1196, 0.15, 0.775], ["Mg", 0.3189, 0.8031, 0.6454], ["O", 0.9343, 0.6303, 0.6965], ["Mg", 0.2285, 0.2542, 0.837], ["Mg", 0.1476, 0.5642, 0.5936], ["O", 0.7067, 0.7872, 0.9046], ["O", 0.3223, 0.0891, 0.8513], ["Mg", 0.1768, 0.3533, 0.5208], ["Mg", 0.6946, 0.4362, 0.5817], ["O", 0.4628, 0.5693, 0.5377], ["O", 0.766, 0.2742, 0.4671], ["Mg", 0.1521, 0.8686, 0.5673], ["O", 0.5272, 0.3943, 0.6035], ["Mg", 0.6557, 0.1432, 0.4983], ["Mg", 0.2119, 0.4795, 0.7907], ["Mg", 0.5056, 0.2591, 0.6898], ["O", 0.2795, 0.0152, 0.5353], ["Mg", 0.0788, 0.665, 0.4972], ["O", 0.7905, 0.2518, 0.9082], ["O", 0.8827, 0.8764, 0.4454], ["Mg", 0.7524, 0.5027, 0.7959], ["O", 0.5238, 0.7293, 0.9573], ["O", 0.0365, 0.2416, 0.9502], ["Mg", 0.1603, 0.7343, 0.8243], ["Mg", 0.641, 0.7437, 0.7976], ["Mg", 0.636, 0.9221, 0.5518], ["O", 0.39, 0.1772, 0.6333], ["Mg", 0.0287, 0.075, 0.7265], ["O", 0.3066, 0.6226, 0.8082], ["O", 0.7671, 0.0367, 0.532], ["Mg", 0.3773, 0.6768, 0.8671], ["Mg", 0.7403, 0.0512, 0.7801], ["O", 0.221, 0.0333, 0.9549], ["Mg", 0.8901, 0.8983, 0.5397], ["O", 0.746, 0.6906, 0.4712], ["O", 0.5771, 0.549, 0.7931], ["O", 0.0097, 0.4972, 0.9037], ["O", 0.3841, 0.8853, 0.9882], ["O", 0.8961, 0.352, 0.6776], ["O", 0.8779, 0.3843, 0.9849], ["O", 0.2541, 0.7546, 0.4832], ["Mg", 0.3043, 0.0781, 0.6763], ["O", 0.5154, 0.8056, 0.5277], ["O", 0.4308, 0.4382, 0.6874], ["Mg", 0.3838, 0.1673, 0.5133], ["O", 0.1533, 0.4256, 0.7289], ["O", 0.2324, 0.2264, 0.4759], ["O", 0.8423, 0.1029, 0.7288], ["Mg", 0.2448, 0.2563, 0.7449], ["O", 0.427, 0.9287, 0.6821], ["Mg", 0.9815, 0.498, 0.8428], ["O", 0.2234, 0.5073, 0.9525], ["Mg", 0.4513, 0.712, 0.5756], ["Mg", 0.1167, 0.096, 0.5181], ["O", 0.5546, 0.2869, 0.8427], ["Mg", 0.6172, 0.6306, 0.9163], ["Mg", 0.8647, 0.8375, 0.9275], ["Mg", 0.0619, 0.0288, 0.6376], ["O", 0.638, 0.1704, 0.6565], ["O", 0.7246, 0.5262, 0.9512], ["Mg", 0.7953, 0.2868, 0.7298], ["Mg", 0.7706, 0.6929, 0.7146], ["O", 0.382, 0.3848, 0.988], ["Mg", 0.8851, 0.1313, 0.5697], ["O", 0.5465, 0.2352, 0.5344], ["Mg", 0.2642, 0.5154, 0.6864], ["O", 0.0121, 0.0762, 0.467], ["Mg", 0.129, 0.3716, 0.9175], ["Mg", 0.3912, 0.4163, 0.9247], ["O", 0.7865, 0.896, 0.8112], ["O", 0.2677, 0.7198, 0.5793], ["O", 0.6226, 0.6089, 0.6996], ["Mg", 0.8409, 0.4289, 0.9141], ["Mg", 0.5017, 0.229, 0.7818], ["Mg", 0.352, 0.0419, 0.5924], ["O", 0.2849, 0.2914, 0.8976], ["Mg", 0.3393, 0.3393, 0.6153], ["Mg", 0.0635, 0.7542, 0.6899], ["O", 0.502, 0.792, 0.8407], ["Mg", 0.5729, 0.8913, 0.932], ["O", 0.1019, 0.3766, 0.8266], ["Mg", 0.5385, 0.7738, 0.6937], ["O", 0.1566, 0.5265, 0.53], ["Mg", 0.8046, 0.2305, 0.6438], ["Mg", 0.4681, 0.3936, 0.5428], ["O", 0.6735, 0.0108, 0.9669], ["Mg", 0.5607, 0.1994, 0.5978], ["O", 0.7604, 0.7992, 0.5722], ["O", 0.0059, 0.7593, 0.541], ["Mg", 0.7358, 0.2806, 0.8495], ["Mg", 0.4488, 0.9779, 0.7454], ["Mg", 0.4787, 0.4506, 0.8312], ["Mg", 0.9371, 0.1483, 0.9065], ["Mg", 0.9262, 0.3997, 0.5581], ["Mg", 0.4041, 0.7535, 0.7859], ["Mg", 0.6871, 0.7438, 0.6243], ["O", 0.8029, 0.2922, 0.5865], ["Mg", 0.9418, 0.0085, 0.8385], ["O", 0.3423, 0.3404, 0.7942], ["O", 0.7874, 0.5065, 0.5345], ["O", 0.2242, 0.9506, 0.6244], ["Mg", 0.3832, 0.899, 0.5009], ["Mg", 0.4553, 0.1845, 0.881], ["Mg", 0.1908, 0.0097, 0.8099], ["O", 0.0549, 0.8847, 0.8131], ["Mg", 0.5467, 0.4865, 0.7359], ["O", 0.3229, 0.9122, 0.7868], ["Mg", 0.5916, 0.656, 0.5023], ["O", 0.1961, 0.4313, 0.6358], ["Mg", 0.7673, 0.478, 0.4747], ["O", 0.0028, 0.7388, 0.9538], ["O", 0.8616, 0.8781, 0.9904], ["O", 0.0187, 0.2621, 0.5303], ["Mg", 0.3015, 0.624, 0.523], ["O", 0.7939, 0.668, 0.7737], ["O", 0.0368, 0.6195, 0.7983], ["O", 0.0071, 0.9218, 0.6904], ["O", 0.2113, 0.7184, 0.8821], ["O", 0.3144, 0.3033, 0.5539], ["O", 0.4891, 0.0389, 0.4822], ["O", 0.8675, 0.9859, 0.8947], ["O", 0.8819, 0.3916, 0.7701], ["O", 0.3859, 0.3759, 0.4441], ["O", 0.2231, 0.6891, 0.6789], ["Mg", 0.8654, 0.6503, 0.5644], ["O", 0.0727, 0.1299, 0.8643], ["Mg", 0.7114, 0.9281, 0.8654], ["O", 0.8039, 0.454, 0.8523], ["O", 0.5153, 0.2429, 0.9464], ["O", 0.135, 0.1585, 0.6825], ["Mg", 0.1157, 0.6353, 0.9227], ["Mg", 0.5725, 0.9996, 0.6517], ["O", 0.6295, 0.1183, 0.433], ["Mg", 0.6634, 0.1461, 0.9286], ["O", 0.0967, 0.6209, 0.4403], ["O", 0.0263, 0.0065, 0.563], ["Mg", 0.5514, 0.5319, 0.6485], ["Mg", 0.9841, 0.2579, 0.8017], ["O", 0.4732, 0.5352, 0.8889], ["Mg", 0.455, 0.9693, 0.8323], ["Mg", 0.8353, 0.9838, 0.6797], ["Mg", 0.0814, 0.3321, 0.6741], ["O", 0.5381, 0.8093, 0.7519], ["O", 0.3847, 0.8868, 0.4376], ["O", 0.9722, 0.5349, 0.5976], ["O", 0.5313, 0.0072, 0.5921], ["O", 0.8913, 0.0818, 0.6314], ["Mg", 0.947, 0.2528, 0.4727], ["O", 0.6153, 0.3161, 0.7395]]}, "definitions": "The barrier for holes is the channel's valence edge less the insulator's, and that for electrons is the insulator's conduction edge less the channel's. By our own rule, the glass's valence edge passes over one filled level for every 20 anions, which in oxides usually puts it 0.2 to 0.7 eV under the highest, and with nitrogen can put it further. Its conduction edge passes over up to as many empty levels that are spread over fewer than ten atoms.", "run_times": ["r²SCAN and HSE06 on the channel's crystal in our DFT code (8 atoms): 26 s on 16 vCPUs (Intel Xeon).", "melt, quench and vibrations of the glass with PET-MAD, 6 runs (132 atoms): 2,167 to 2,276 s each on 4 vCPUs (AMD EPYC).", "r²SCAN relaxation of the glass in our DFT code, 6 runs (132 atoms): 111 to 925 s each on 16 vCPUs (AMD EPYC, Intel Xeon).", "levels of the glass in our DFT code, once with HSE06 and twice with dielectric-dependent PBE0, 6 runs (132 atoms): 323 to 548 s each on 16 vCPUs (AMD EPYC).", "melt and quench of the insulator on the channel with PET-MAD, 10 runs (250 atoms): 1,084 to 1,593 s each on 16 vCPUs (AMD EPYC).", "r²SCAN relaxation of the stack in our DFT code, 10 runs (250 atoms): 84 to 141 s each on 16 vCPUs (AMD EPYC, Intel Xeon)."]}